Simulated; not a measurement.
{"formula": "SnVTe4", "space_group": "C2/m", "property": "magnetic ordering temperature, exchange couplings and magnons", "method": {"name": "r²SCAN linear response, with a classical Monte Carlo", "program": "The DFT code and UppASD 6.0.2"}, "notes": ["These values belong to the calculated collinear order, which may well not be the real one, and another order would have others.", "The spins are turned slightly, with all the electrons free to relax, and the energy is mapped on E = −Σ J e·e over pairs of unit vectors, so a positive J favours parallel spins.", "The Curie–Weiss temperature is much rougher than an ordering temperature, and can have the wrong sign where couplings compete.", "A coupling's neighbours are the number of such pairs that an atom of its first site has, on average.", "An element's sites are numbered as they come in the structure.", "The values leave out spin–orbit coupling.", "The remaining notes are on the crystal's structure and ground state.", "r²SCAN+rVV10 can give a metal moments that are too large, or that the real one lacks, and can choose the wrong order."], "caution": "Some of these results are doubtful; see the notes after them.", "structure": {"cell": {"a": 13.092, "b": 3.78, "c": 7.239, "beta": 100.79}, "sites": [["Sn", "2a", 0, 0, 0], ["V", "2d", 0, 0.5, 0.5], ["Te", "4i", 0.1252, 0, 0.3814], ["Te", "4i", 0.3671, 0, 0.1603]], "relaxed_in": "r²SCAN+rVV10", "starting_structure": "a calculated one from the Alexandria database"}, "values": {"neel_temperature_K": null, "mean_field_temperature_K": 267, "curie_weiss_temperature_K": -127, "model_keeps_the_order": true, "magnon_bandwidth_meV": 97, "fastest_magnon_speed_km_per_s": 76, "mean_spins_with_what_they_induce_μB": {"V": 1.62}, "chief_couplings": [{"pair": "V–V", "distance_Å": 3.78, "neighbours": 2, "spins": "parallel", "J_meV": 4.2}, {"pair": "V–V", "distance_Å": 6.81, "neighbours": 4, "spins": "parallel", "J_meV": 0.43}, {"pair": "V–V", "distance_Å": 7.24, "neighbours": 2, "spins": "opposed", "J_meV": -13.1}, {"pair": "V–V", "distance_Å": 7.56, "neighbours": 2, "spins": "parallel", "J_meV": 3.3}, {"pair": "V–V", "distance_Å": 8.17, "neighbours": 4, "spins": "opposed", "J_meV": -6.7}, {"pair": "V–V", "distance_Å": 10.47, "neighbours": 4, "spins": "opposed", "J_meV": 0.6}, {"pair": "V–V", "distance_Å": 10.47, "neighbours": 4, "spins": "opposed", "J_meV": -0.1}, {"pair": "V–V", "distance_Å": 15.12, "neighbours": 2, "spins": "parallel", "J_meV": -1.0}, {"pair": "V–V", "distance_Å": 15.12, "neighbours": 4, "spins": "parallel", "J_meV": 0.0}]}, "ground_state": {"method": "r²SCAN+rVV10", "program": "dft", "energy_above_hull_meV_per_atom": 92, "magnetic_order": "antiferromagnetic"}, "notes_on_the_results": {"notes": ["In this calculation it is a metal. The moment on Te1 (0.12 μB) counts as induced, and not as a spin. Induced moments are by Hirshfeld's partitioning.", "All of one atom's couplings add up to: V +69.1 meV. In such a sum each counts as positive where it favours this order. The model fades them out between 12 and 24 Å, and each sum is of the faded ones, though the chief couplings are given whole. In the model, parallel spins lie 51 meV per spin above this order, with the structure held.", "In the model this order is stable against every small turn, so no spiral, canting or other order lies lower.", "In a classical Monte Carlo (UppASD) it orders at 174 K, against 267 K in mean field. In one direction the order has next to no stiffness, so the Monte Carlo's figure depends much on the shape of the sample that was simulated, and isn't given as a value.", "The magnons are from linear spin-wave theory without anisotropy. The long waves' speed in the slowest direction couldn't be settled. The higher magnons would be broadened by the electrons' spin flips.", "The response is on a k-mesh of 300 points, with a smearing of 0.1 eV.", "A metal's distant couplings converge slowly. In our test on 142 metals of up to 16 atoms, by the force theorem, a k-mesh 1.5 times as fine, with the couplings faded out by 36 Å, changed the mean-field temperature by a median 1%. It changed those stiffnesses and magnon speeds that we would give as values by a median 3%, and one in ten by over 14%, and it reversed the order's stability against small turns in 9 of the metals."]}, "run_times": {"this_property": ["r²SCAN single point (12 atoms, 48 k-points, spin-polarised, light settings): 19 s on 4 vCPUs (Intel Xeon).", "r²SCAN single point with exchange couplings (12 atoms, 300 k-points, spin-polarised): 12 min on 16 vCPUs (Intel Xeon).", "UppASD, classical Heisenberg Monte Carlo temperature scan with the model's ground state and spin waves (2 spins and 338 couplings per cell, supercells of some thousands of spins): 2.6 min on 2 vCPUs (Intel Xeon).", "Together these used 3.3 vCPU-hours."]}}